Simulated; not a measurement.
{"formula": "KTlTaCl6", "space_group": "P-31c", "property": "magnetic ordering temperature, exchange couplings and magnons", "method": {"name": "r²SCAN+rVV10 fit to collinear orders' energies, with a classical Monte Carlo", "program": "The DFT code and UppASD 6.0.2", "known_error": "On insulators in our tests, it came within a quarter of the measured ordering temperature for 8 of 17, and was mostly too high."}, "notes": ["These values belong to the calculated collinear order, which may well not be the real one, and another order would have others.", "The couplings are from the energies of collinear orders, with the relaxed crystal held. 9 runs were made, in cells of up to 36 atoms. The k-meshes have 24 to 48 points. The order's distortion, which is averaged out of the structure, is left out of these runs too. It lowers the calculated order, so the model can understate that order's stability and its ordering temperature.", "The Curie–Weiss temperature is much rougher than an ordering temperature, and can have the wrong sign where couplings compete.", "With the same couplings, quantum spins S would have mean-field and Curie–Weiss temperatures (S + 1)/S times as large as these classical ones.", "The values leave out spin–orbit coupling.", "The remaining notes are on the crystal's structure and ground state.", "Without a U, the gap in r²SCAN+rVV10 of a compound with moments on an open d shell can be several times too narrow.", "The magnetic orders were compared without spin–orbit coupling, which is strong on Ta, and can change which is lowest.", "r²SCAN+rVV10 can choose the wrong magnetic order, or give one to a crystal that really has none."], "caution": "Some of these results are doubtful; see the notes after them.", "values": {"curie_temperature_K": null}, "structure": {"cell": {"a": 7.513, "c": 11.127}, "sites": [["K", "2b", 0, 0, 0], ["Tl", "2c", "1/3", "2/3", 0.25], ["Ta", "2d", "2/3", "1/3", 0.25], ["Cl", "12i", 0.0738, 0.4021, 0.6246]], "relaxed_in": "r²SCAN+rVV10", "starting_structure": "a calculated one from the Alexandria database"}, "ground_state": {"method": "r²SCAN+rVV10", "program": "dft", "energy_above_hull_meV_per_atom": 73, "magnetic_order": "ferromagnetic", "kind_of_order_is_decided_in_this_method": false}, "notes_on_the_results": {"notes": ["Those differ slightly, which adds to the error of any difference between the runs, and can by itself fail a check.", "The fit is too poor for any of the figures below to be given as a value. Such a misfit comes from couplings of more than two spins, from orbitals that are filled differently in different orders, or from longer couplings than could be fitted.", "They are fitted to E = −Σ J e·e over pairs of unit vectors, so a positive J favours parallel spins. There are 2 couplings, out to 7.5 Å, which take in those of longer bonds. The fit misses the energies by 1.9 meV per spin, where those energies span 12 meV per spin. The spins are Ta 1.0 μB, by the orders' net moments.", "The chief couplings in meV, each with the first atom's number of such neighbours: Ta–Ta +1.72 (6 at 7.05 Å), −1.18 (6 at 7.51 Å).", "All of one atom's couplings add up to: Ta +3.26 meV.", "Cooled in UppASD, the model ends in a spiral or canted state, 1.4 meV per spin below this order. That gain is 46.1% of the cooled state's energy. In that state the Ta–Ta pairs at 7.05 Å that are parallel in this order have a mean cosine of +0.49, and the Ta–Ta pairs at 7.51 Å that are parallel in this order have a mean cosine of −0.14. The gain is under twice what the fit misses its own energies by, so it doesn't show which state is really lower.", "In a classical Monte Carlo (UppASD) the cooled state orders at 7.2 K, against 23 K in mean field. That state isn't the collinear order that was calculated. In two directions or three the order has next to no stiffness against a slow twist, since its couplings are weak there, or cancel. The Monte Carlo's figure then rests on what little holds the order together, and on the shape of the sample that was simulated, so it isn't given as a value. Whether and where the real crystal orders would also depend on quantum fluctuations and on the anisotropy, which is left out. The Curie–Weiss temperature is +13 K for these classical spins.", "The remaining notes are on the crystal's structure and ground state.", "The magnetic order is undecided, since the lowest states are too close to rank with confidence.", "The gap depends on the order: in r²SCAN+rVV10 and on the same k-points, another state, with opposed spins and no net moment, has a gap that is 0.09 eV wider.", "A distortion to a lower symmetry strains the crystal by up to 0.4% and shifts atoms by up to 0.07 Å, which is averaged out in the structure that is given."]}, "run_times": {"this_property": ["r²SCAN+rVV10 single point, 4 runs (spin-polarised): from 16 s (18 atoms, 48 k-points) to 41 s (36 atoms, 32 k-points) on 16 vCPUs (AMD EPYC), summing to 2.1 min.", "r²SCAN+rVV10 single point, 5 runs (36 atoms, 24 k-points, spin-polarised): 13 to 33 s each on 16 vCPUs (AMD EPYC), summing to 95 s.", "UppASD, classical Heisenberg Monte Carlo temperature scan with the model's ground state (2 spins and 12 couplings per cell, supercells of some thousands of spins): 1.7 min on 16 vCPUs (AMD EPYC).", "Together these used 87 vCPU-minutes."]}}